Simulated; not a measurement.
{"formula": "Zr2TiGa2", "space_group": "P4/mbm", "property": "magnetic moments under pressure", "method": {"name": "r²SCAN, from cells of slightly less and more volume with the shape and atoms relaxed, at 0 K", "program": "dft", "known_error": "In our tests of r²SCAN on three strongly magnetic metals, the net moment's fall with pressure was within 12% of the measured one in two of them, but three times too small in YFe₂, and in 29 crystals whose d ln m/d ln V was 1 or more, another meta-GGA found no magnetic order in half, and typically differed by a factor of two in the rest."}, "notes": ["The remaining notes are on the crystal's structure and ground state.", "r²SCAN can give a metal moments that are too large, or that the real one lacks, and can choose the wrong order."], "structure": {"cell": {"a": 7.088, "c": 3.784}, "sites": [["Zr", "4g", 0.1769, 0.6769, 0], ["Ti", "2b", 0, 0, 0.5], ["Ga", "4h", 0.3755, 0.8755, 0.5]], "relaxed_in": "r²SCAN", "starting_structure": "a calculated one from the Alexandria database"}, "values": {"log_moment_slope_with_log_volume": 0.9, "hydrostatic_bulk_modulus_GPa": 118}, "ground_state": {"method": "r²SCAN", "program": "dft", "energy_above_hull_meV_per_atom": 4, "magnetic_order": "antiferromagnetic"}, "notes_on_the_results": {"notes": ["With 2% less and more volume (steps of 0.02 in ln V), and the shape and atoms relaxed, in the same magnetic order, the pressure changes by +2.47 and −2.27 GPa, which is a bulk modulus of 118 GPa. Each 1% of volume changes a by 0.32% and c by 0.36%.", "The integral of the spin density's size, which is 0.50 μB per atom, changes by −1.83% when squeezed and by +1.78% when stretched, so d ln m/d ln V is 0.90."]}, "run_times": {"this_property": ["r²SCAN relaxation in a fixed cell, 5 runs (20 atoms, 250 k-points, spin-polarised): from 26 s (1 step) to 47 s (3 steps) on 16 vCPUs, summing to 3.0 min."]}}